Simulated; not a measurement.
{"material": "amorphous SiO₂/largely crystalline HfO₂ with an oxide layer of Rb", "family": "dipole layers between amorphous silica and largely crystalline hafnia", "design": {"dopant": "Rb", "codopant": null, "share": 50}, "added_cations_1e14_per_cm2": {"Rb": 7.26}, "method": "Learned potentials made this structure. NEP89 quenched the two films, and PET-MAD relaxed them, and then, with every mass set to 25 u, melted the middle of the stack at 5000 K, held it at 3200 K for 4.5 ps, cooled it to 1400 K in 9 ps and then to 100 K, and relaxed it. r²SCAN at 500 eV (PAW, Γ point, dipole correction) then relaxed it for up to 12 steps, towards 0.12 eV/Å. Atoms tagged 0 stayed where the potentials put them, and those tagged 2 moved as one body. The undoped stacks' and crystalline oxides' values were calculated beforehand in the DFT code, with the same PAW files. A threshold shift is the vacuum step of a blank, which is the same stack with a layer of HfO₂, less this stack's.", "check_against_measurements": "This method missed its check: for six elements, differences between mean shifts were 0.32 V off, where 0.25 was allowed and predicting no change gives 0.44. That supports a large change's direction, and not its size. The other quantities are unchecked. No measured shift was compared for Rb.", "limits": "There is no silicon channel, gate metal or fixed charge, and the layer was put at the interface by hand. The potentials have no explicit long-range electrostatics. PET-MAD's energies favour large dipoles more than r²SCAN's do, so it probably exaggerates differences between layers. The slab's free faces can set its gap. The melt's height is fixed by an assumed volume for each oxide, which the added thickness mostly repeats.", "note": "This is one small glass. Its step scatters from glass to glass by 0.6 to 1.2 V, depending on the layer, so only the mean of many is a prediction. A state's shares are as the DFT code divides it among the atoms, and another division would give other shares.", "zero_of_the_shifts": "The blank only adds HfO₂ to HfO₂, which should shift nothing, yet its vacuum step lies 0.26 ± 0.05 V from that of the stack with no layer, for an unknown cause. So the zero of these shifts is unsure by about that much, and those from the blank were mostly more negative than the measured ones.", "threshold_shift_of_all_cells_V": {"mean": -2.166, "standard_error": 0.126, "cells": 112, "mean_from_the_stack_with_no_layer": -1.906}, "r2SCAN": {"vacuum_step_hafnia_less_silica_eV": -0.287, "slab_gap_eV": 4.056, "highest_filled_state_shares": {"O": 0.91, "Si": 0.0, "Hf": 0.06, "Rb": 0.02}, "lowest_empty_state_shares": {"O": 0.51, "Si": 0.08, "Hf": 0.07, "Rb": 0.34}, "threshold_shift_V": -1.49, "largest_force_left_eV_per_angstrom": 0.092, "dopants": {"Rb": {"effective_coordination_number": 5.21, "oxygen_bond_angstrom": 2.878, "share_of_its_oxygens_on_Si": 0.67, "share_of_its_oxygens_on_Hf": 0.5}}, "Si_O_Si_bridges": 44, "oxygens_on_one_Si": 9, "O_O_bonds": 0}, "structure_from_the_learned_potentials": {"cell_angstrom": [10.5, 10.5, 30.0], "elements": "O O Si O Si Si Si O O O O Si O O O O O O O Si O Si O Si O Si Si O O Si O Si O O O O O Si O O Si O Si Si O O Si O O O O Si Si O O O Si O Si O O O O O O O O Si O Si Si O O O O O Hf O O Hf Hf Hf O O Hf O O O O O Hf O O Hf Hf Hf Hf O O O O O Hf O Hf O O O Hf O O O O O O O Hf Hf Hf Hf Hf O Hf Hf O O O O O O Hf O O Hf O O O Hf O O Hf O O O O O Rb Rb Rb O Rb O Rb Rb Rb Rb", "tags": "101011100100100101101010100100100100001110111010000001001110011101100010112121111111211222211212121111211221211222221111112121111111211112211111111111111111", "positions_angstrom": [[3.415, 1.35, 10.236], [4.858, 1.587, 7.841], [5.012, 6.918, 9.703], [4.294, 5.002, 6.919], [0.74, 3.898, 11.794], [3.189, 2.034, 11.74], [2.896, 5.663, 14.752], [9.667, 4.363, 6.323], [8.791, 8.791, 8.467], [1.594, 2.5, 11.843], [9.619, 6.216, 7.987], [8.195, 3.984, 6.944], [4.331, 6.004, 10.868], [8.882, 0.385, 5.372], [7.023, 5.058, 6.588], [10.2, 3.752, 10.546], [2.601, 3.229, 6.108], [3.421, 0.999, 12.893], [7.83, 2.599, 10.846], [2.325, 1.642, 6.208], [3.578, 5.437, 13.266], [7.65, 1.052, 6.218], [3.751, 7.012, 15.181], [9.894, 7.629, 8.723], [5.959, 8.854, 12.955], [5.708, 5.776, 7.176], [1.197, 8.036, 6.447], [9.638, 6.492, 12.784], [0.794, 8.129, 8.045], [0.125, 5.529, 6.893], [5.66, 8.226, 10.366], [8.999, 10.402, 8.472], [2.305, 1.253, 7.811], [3.177, 4.466, 15.757], [0.942, 1.291, 5.466], [7.701, 0.554, 7.77], [5.988, 5.991, 8.764], [3.509, 1.893, 8.718], [7.031, 10.444, 11.077], [7.921, 7.911, 11.488], [3.423, 4.963, 11.724], [0.524, 9.231, 5.595], [6.606, 8.918, 11.532], [4.965, 7.317, 16.271], [0.131, 4.244, 13.244], [8.339, 3.732, 8.541], [10.152, 5.742, 14.218], [3.242, 3.494, 8.728], [4.696, 9.592, 7.284], [5.389, 7.23, 6.514], [7.774, 2.646, 6.165], [4.857, 0.524, 6.583], [4.173, 8.086, 7.192], [8.221, 5.337, 10.789], [3.883, 7.493, 8.686], [3.593, 0.827, 5.599], [8.625, 3.846, 10.149], [4.602, 8.8, 16.801], [8.973, 6.709, 11.346], [1.544, 5.079, 7.553], [6.196, 0.616, 5.684], [9.131, 0.905, 12.521], [4.034, 3.457, 11.685], [10.088, 7.298, 10.297], [0.556, 6.672, 5.826], [9.238, 0.544, 9.918], [1.863, 5.025, 11.324], [10.387, 0.167, 5.952], [2.803, 8.039, 6.331], [2.924, 4.26, 7.323], [8.28, 1.022, 11.212], [10.269, 0.291, 7.562], [5.19, 2.582, 21.106], [8.6, 1.072, 21.81], [6.212, 4.479, 22.804], [8.366, 8.015, 17.853], [1.938, 6.225, 23.781], [5.239, 6.24, 21.127], [9.712, 7.135, 15.221], [1.658, 6.246, 19.927], [8.279, 6.484, 16.46], [6.0, 2.352, 18.918], [7.623, 2.931, 20.187], [8.638, 8.018, 21.816], [9.623, 0.977, 23.559], [0.575, 4.573, 20.546], [3.27, 0.657, 20.049], [6.211, 0.978, 22.811], [8.409, 2.726, 23.906], [3.267, 7.977, 23.742], [7.1, 6.231, 22.186], [6.501, 7.058, 15.687], [2.282, 5.95, 18.122], [1.938, 9.722, 23.784], [4.167, 7.964, 21.906], [7.101, 2.728, 22.186], [1.545, 2.884, 19.942], [8.407, 6.221, 23.901], [10.113, 6.307, 19.052], [2.264, 9.72, 18.248], [7.286, 10.234, 16.174], [2.657, 9.672, 21.955], [9.625, 4.477, 23.546], [7.78, 1.273, 18.316], [7.129, 9.782, 17.975], [3.263, 0.975, 23.732], [0.186, 2.719, 22.843], [5.337, 4.359, 19.247], [7.101, 9.729, 22.189], [8.644, 4.525, 21.792], [2.764, 6.217, 21.913], [8.406, 9.723, 23.912], [0.185, 6.224, 22.845], [0.185, 9.723, 22.854], [6.21, 7.979, 22.813], [0.898, 4.472, 24.619], [4.124, 4.434, 21.785], [4.138, 0.918, 21.863], [9.248, 8.075, 19.797], [9.144, 4.604, 19.743], [3.627, 4.345, 17.849], [4.888, 6.123, 17.381], [9.623, 7.977, 23.555], [1.519, 9.88, 20.071], [3.265, 4.479, 23.731], [3.268, 8.007, 20.043], [3.034, 4.471, 20.051], [5.15, 9.692, 21.301], [5.456, 0.402, 18.583], [7.781, 5.18, 17.974], [6.142, 6.155, 19.043], [7.784, 9.777, 20.179], [0.898, 0.977, 24.628], [9.148, 1.108, 19.829], [5.872, 8.17, 18.925], [7.772, 6.321, 20.253], [0.682, 8.04, 20.494], [1.937, 2.724, 23.779], [0.896, 7.971, 24.626], [2.253, 2.898, 18.111], [4.155, 9.399, 18.805], [0.653, 1.145, 20.559], [10.005, 2.864, 19.053], [2.725, 2.716, 21.884], [1.321, 6.016, 14.56], [5.106, 2.886, 17.272], [1.237, 8.039, 16.634], [4.989, 0.672, 15.205], [3.443, 8.617, 12.769], [10.055, 9.886, 19.109], [8.39, 2.344, 15.903], [8.996, 4.908, 15.111], [0.913, 10.301, 11.207], [8.496, 9.288, 14.101], [1.61, 2.338, 15.182], [6.515, 5.387, 13.269]]}, "structure_after_r2SCAN": {"cell_angstrom": [10.5, 10.5, 30.0], "elements": "O O Si O Si Si Si O O O O Si O O O O O O O Si O Si O Si O Si Si O O Si O Si O O O O O Si O O Si O Si Si O O Si O O O O Si Si O O O Si O Si O O O O O O O O Si O Si Si O O O O O Hf O O Hf Hf Hf O O Hf O O O O O Hf O O Hf Hf Hf Hf O O O O O Hf O Hf O O O Hf O O O O O O O Hf Hf Hf Hf Hf O Hf Hf O O O O O O Hf O O Hf O O O Hf O O Hf O O O O O Rb Rb Rb O Rb O Rb Rb Rb Rb", "tags": "101011100100100101101010100100100100001110111010000001001110011101100010112121111111211222211212121111211221211222221111112121111111211112211111111111111111", "positions_angstrom": [[3.446, 1.272, 10.192], [4.858, 1.587, 7.841], [5.005, 6.896, 9.698], [4.294, 5.002, 6.919], [0.812, 3.794, 11.74], [3.246, 1.93, 11.71], [3.141, 5.479, 14.728], [9.667, 4.363, 6.323], [8.791, 8.791, 8.467], [1.649, 2.394, 11.78], [9.619, 6.216, 7.987], [8.195, 3.984, 6.944], [4.348, 5.941, 10.825], [8.882, 0.385, 5.372], [7.023, 5.058, 6.588], [10.23, 3.637, 10.52], [2.601, 3.229, 6.108], [3.511, 0.862, 12.816], [7.819, 2.554, 10.809], [2.325, 1.642, 6.208], [3.696, 5.298, 13.196], [7.65, 1.052, 6.218], [4.068, 6.801, 15.112], [9.894, 7.629, 8.723], [6.024, 8.682, 12.945], [5.708, 5.776, 7.176], [1.197, 8.036, 6.447], [9.798, 6.442, 12.724], [0.794, 8.129, 8.045], [0.125, 5.529, 6.893], [5.688, 8.183, 10.351], [8.999, 10.402, 8.472], [2.305, 1.253, 7.811], [3.478, 4.279, 15.711], [0.942, 1.291, 5.466], [7.701, 0.554, 7.77], [5.988, 5.991, 8.764], [3.509, 1.893, 8.718], [7.049, 10.369, 11.079], [7.97, 7.832, 11.467], [3.483, 4.85, 11.664], [0.524, 9.231, 5.595], [6.646, 8.836, 11.52], [5.25, 7.237, 16.201], [0.226, 4.194, 13.177], [8.339, 3.732, 8.541], [10.38, 5.68, 14.148], [3.242, 3.494, 8.728], [4.696, 9.592, 7.284], [5.389, 7.23, 6.514], [7.774, 2.646, 6.165], [4.857, 0.524, 6.583], [4.173, 8.086, 7.192], [8.297, 5.288, 10.784], [3.883, 7.493, 8.686], [3.593, 0.827, 5.599], [8.655, 3.793, 10.146], [4.754, 8.683, 16.693], [9.056, 6.655, 11.331], [1.544, 5.079, 7.553], [6.196, 0.616, 5.684], [9.066, 0.919, 12.545], [4.09, 3.348, 11.604], [10.138, 7.294, 10.28], [0.556, 6.672, 5.826], [9.249, 0.512, 9.931], [1.925, 4.917, 11.253], [10.387, 0.167, 5.952], [2.803, 8.039, 6.331], [2.924, 4.26, 7.323], [8.261, 0.988, 11.203], [10.269, 0.291, 7.562], [5.684, 2.553, 21.012], [9.092, 1.043, 21.683], [6.708, 4.441, 22.678], [8.886, 8.059, 17.675], [2.433, 6.187, 23.655], [5.732, 6.205, 20.996], [10.014, 7.122, 15.079], [2.143, 6.219, 19.803], [8.601, 6.489, 16.361], [6.541, 2.312, 18.722], [8.137, 2.861, 20.046], [9.129, 7.989, 21.687], [10.118, 0.938, 23.432], [1.046, 4.566, 20.462], [3.741, 0.593, 19.954], [6.706, 0.94, 22.685], [8.904, 2.688, 23.779], [3.763, 7.939, 23.616], [7.596, 6.193, 22.06], [6.801, 7.065, 15.625], [2.668, 5.825, 17.979], [2.433, 9.684, 23.658], [4.654, 7.927, 21.794], [7.596, 2.689, 22.06], [2.026, 2.863, 19.903], [8.902, 6.183, 23.775], [10.578, 6.281, 18.929], [2.688, 9.682, 18.166], [7.371, 10.194, 16.015], [3.158, 9.605, 21.835], [10.12, 4.439, 23.42], [8.316, 1.254, 18.077], [7.601, 9.779, 17.809], [3.759, 0.936, 23.606], [0.682, 2.68, 22.716], [5.829, 4.283, 19.133], [7.596, 9.69, 22.063], [9.119, 4.493, 21.663], [3.26, 6.185, 21.798], [8.902, 9.684, 23.786], [0.681, 6.186, 22.719], [0.68, 9.684, 22.728], [6.706, 7.94, 22.687], [1.393, 4.434, 24.492], [4.629, 4.393, 21.67], [4.647, 0.876, 21.743], [9.723, 8.06, 19.667], [9.634, 4.593, 19.633], [4.093, 4.268, 17.769], [5.265, 6.052, 17.323], [10.118, 7.939, 23.428], [1.972, 9.866, 19.985], [3.761, 4.44, 23.604], [3.778, 7.926, 19.902], [3.523, 4.468, 19.938], [5.648, 9.642, 21.168], [5.932, 0.383, 18.484], [8.189, 5.209, 17.881], [6.562, 6.127, 18.957], [8.258, 9.768, 20.051], [1.393, 0.939, 24.502], [9.626, 1.098, 19.689], [6.353, 8.154, 18.664], [8.236, 6.311, 20.125], [1.152, 8.007, 20.367], [2.432, 2.686, 23.653], [1.392, 7.933, 24.5], [2.791, 2.779, 18.102], [4.596, 9.369, 18.687], [1.1, 1.133, 20.466], [10.521, 2.867, 18.918], [3.218, 2.68, 21.76], [1.55, 5.816, 14.586], [5.65, 2.876, 17.092], [1.579, 7.987, 16.566], [4.769, 0.762, 15.429], [3.493, 8.588, 12.946], [10.534, 9.871, 19.002], [8.061, 2.249, 15.145], [9.279, 4.873, 15.128], [0.885, 10.237, 11.362], [8.592, 9.183, 14.018], [0.956, 3.038, 16.15], [6.503, 5.697, 13.22]]}, "run_times": ["melt and quench of 2 cells with the learned potential PET-MAD, 64 runs (156 atoms): 2,021 to 5,232 s each on 4 vCPUs (AMD EPYC, Intel Xeon).", "r²SCAN relaxation, 121 runs (156 atoms): 140 to 1,164 s each on 16 vCPUs (AMD EPYC, Intel Xeon).", "HSE06 single point, 4 runs (156 atoms): 389 to 1,005 s each on 16 vCPUs (AMD EPYC, Intel Xeon)."]}